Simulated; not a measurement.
{"formula": "Nb2WRh", "space_group": "P4/mmm", "property": "plasma frequency and Fermi velocity", "method": {"name": "r²SCAN", "program": "The DFT code and BoltzTraP2 26.3.1", "known_error": "In our tests on 28 metals, its plasma frequencies missed the measured ones by 13% in the median and were mostly too high, most of all in the magnets Fe and FeSn, at 1.7 and 2.6 times the measured."}, "notes": ["BoltzTraP2 interpolated the bands from 671 irreducible k-points. The sums over the Fermi surface are at 300 K, without spin–orbit coupling. The plasma frequency is Drude's, unscreened. All electrons are taken to have one mean free path λ, which isn't calculated. Correlations that make electrons heavier are left out."], "values": {"plasma_frequency_eV": 5.09, "rms_fermi_velocity_1e5_m_per_s": 4.49, "resistivity_times_mean_free_path_1e-16_ohm_m2": 9.19, "lowest_plasma_frequency_eV": 5.02, "highest_plasma_frequency_eV": 5.12, "resistivity_times_mean_free_path_along_best_axis_1e-16_ohm_m2": 8.94, "resistivity_times_mean_free_path_along_worst_axis_1e-16_ohm_m2": 9.74}, "structure": {"cell": {"a": 3.223, "c": 6.323}, "sites": [["Nb", "2g", 0, 0, 0.246], ["W", "1c", 0.5, 0.5, 0], ["Rh", "1d", 0.5, 0.5, 0.5]], "relaxed_in": "r²SCAN", "starting_structure": "a calculated one from the Alexandria database"}, "ground_state": {"method": "r²SCAN", "program": "dft", "energy_above_hull_meV_per_atom": 62, "magnetic_order": "none"}, "notes_on_the_results": {"notes": ["The plasma frequency is 5.12 eV in the ab plane and 5.02 along c, with a root mean square of 5.09. On their own k-mesh, these sums have 0.81 states per eV and atom at the Fermi level.", "The resistivity times λ is 8.94 × 10⁻¹⁶ Ω m² in the ab plane and 9.74 along c, with a harmonic mean of 9.19."]}, "run_times": {"this_property": ["r²SCAN single point with band energies, 5 runs (4 atoms, 648 k-points): from 8 s (bands at 108 k-points) to 15 s (bands at 671 k-points) on 4 vCPUs (AMD EPYC), summing to 58 s.", "BoltzTraP2, band interpolation and Boltzmann transport, 3 runs (4 atoms, 6 bands): from 10 s (108 irreducible k-points) to 14 s (671 irreducible k-points) on 4 vCPUs (AMD EPYC), summing to 35 s.", "Together these used 6.2 vCPU-minutes."]}}